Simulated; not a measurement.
{"formula": "Ge4Se3S", "space_group": "P-1", "property": "a dopant's or impurity's charge states, levels and formation energy", "of": {"defect": "F on Se's site", "site": ["Se", "2i", 0.3033, 0.2989, 0.3545]}, "series": ["Guests on Se's site in Ge4Se3S (P-1)", "F on Se's site in different crystals"], "results": {"r²SCAN+rVV10": {"method": {"name": "r²SCAN+rVV10 supercell at one k-point, searched from several starting structures in PBEsol, corrected for its size, and set against HSE06's band edges, with the energies of the states that are stable or nearly so from a larger supercell of 144 atoms at four k-points", "program": "VASP 6.6.1 for the supercells and the alignment of the band edges, and our DFT code for the host's permittivities, gap in HSE06 and competing phases, with our own scripts for the search, the relaxations and the size correction", "known_error": "As it's run here, 16 levels of single donors were 0.12 eV from measured ones on average, or 39% of their mean depth. It gave no value for 4 more, which may be the harder ones. The tests of the method as it's run here weren't blind: the calculation, and our rules for which values count, were refined after results on those cases had been seen, though nothing was fitted to them. With earlier builds and no larger supercell, a blind test missed our pass mark on 20 donors, whose depths were 0.15 eV from measured ones on average (75% of the mean depth). Formation energies were checked only for 8 interstitial 3d metals in Si, and were 0.43 eV (16%) from measured ones on average, and mostly too low.", "formation_energies": "They are VASP's, all raised by 0.03 eV, which is our DFT code's difference from it on single points at a charge of +1, each with its own elements. That is because VASP's PAW files here are lighter."}, "values": {"host_band_gap_in_HSE06_eV": 1.46, "stable_charges": [1, -1], "transition_levels": [{"charges": "+1/-1", "above_valence_band_eV": 0.84, "below_conduction_band_eV": 0.62}], "formation_energy_with_fermi_level_at_valence_band_top_eV": {"+1": 0.62, "0": 1.62, "-1": 2.29}, "formation_energy_with_fermi_level_in_mid_gap_eV": 1.34, "growth_for_these_energies": {"favours_the_defect": "most", "chemical_potentials_from_elements_at_0_K_eV": {"F": -3.34, "Se": -0.48}, "in_equilibrium_with": ["the phases into which the crystal would decompose, in its place", "elemental Ge", "solid GeSe from Alexandria", "solid Ge₃F₈ from the Materials Project"]}}, "bader_charges": {"method": "Bader's partition of r²SCAN+rVV10's density in our DFT code, on VASP's structures and spins, in units of e. They are usually much smaller than formal charges.", "by_the_cell's_charge": {"+1": {"guest": -0.77, "atom_that_it_replaces": -0.68, "nearest_neighbours": [{"element": "Ge", "count": 1, "mean_charge": 1.05, "in_the_perfect_crystal": 0.74}]}, "−1": {"guest": -0.79, "atom_that_it_replaces": -0.68, "nearest_neighbours": [{"element": "Ge", "count": 1, "mean_charge": 1.02, "in_the_perfect_crystal": 0.74}]}}}, "second_code": {"method": "Our DFT code repeated the stable states in r²SCAN+rVV10 as single points on VASP's structures and spins, with its own PAW files and its own energies of the elements. It then searched each for a lower electronic state, with the spin free and the atoms held. The structures, the band edges, any change in a larger supercell and any hydrogen-like estimate are taken from the first calculation, so those aren't checked.", "levels_above_valence_band": {"(+1/−1)": {"VASP_eV": 0.84, "dft_eV": 0.84, "difference_as_percent_of_the_gap": 0.1}}, "formation_energy_from_the_elements_in_mid_gap": {"VASP_eV": -1.55, "dft_eV": -1.51, "difference_as_percent": 2.1}, "search_by_charge": {"+1": "It found no state more than 0.05 eV lower.", "−1": "It found no state more than 0.05 eV lower."}}}, "HSE06": {"method": {"name": "HSE06 supercell at one k-point, with the atoms relaxed from where r²SCAN+rVV10 left them after a search in PBEsol, and corrected for its size, with r²SCAN+rVV10's changes of energy in a larger supercell of 144 atoms at four k-points", "program": "Our DFT code, after the semilocal runs in VASP 6.6.1, with our own scripts for the search, the relaxations and the size correction", "known_error": "As it's run here, 19 levels of single donors were 0.10 eV from measured ones on average, or 32% of their mean depth. It gave no value for 1 more, which may be the harder ones. The tests of the method as it's run here weren't blind: the calculation, and our rules for which values count, were refined after results on those cases had been seen, though nothing was fitted to them. With an earlier build of VASP, no larger supercell and the atoms held, a blind test missed our pass mark on 20 donors, whose depths were 0.13 eV from measured ones on average (59% of the mean depth)."}, "values": {"host_band_gap_eV": 1.46, "stable_charges": [1, -1], "transition_levels": [{"charges": "+1/-1", "above_valence_band_eV": 0.96, "below_conduction_band_eV": 0.5}]}}, "DD-RSH-CAM": {"method": {"name": "DD-RSH-CAM supercell at one k-point, with the atoms relaxed from where r²SCAN+rVV10 left them after a search in PBEsol, and corrected for its size, with r²SCAN+rVV10's changes of energy in a larger supercell of 144 atoms at four k-points", "program": "Our DFT code, after the semilocal runs in VASP 6.6.1, with our own scripts for the search, the relaxations and the size correction", "known_error": "As it's run here, 20 levels of single donors were 0.15 eV from measured ones on average, or 50% of their mean depth, and mostly too deep. The tests of the method as it's run here weren't blind: the calculation, and our rules for which values count, were refined after results on those cases had been seen, though nothing was fitted to them. With an earlier build of VASP, no larger supercell and the atoms held, a blind test missed our pass mark on 17 donors, whose depths were 0.19 eV from measured ones on average (79% of the mean depth)."}, "values": {"host_band_gap_eV": 1.41, "stable_charges": [1, -1], "transition_levels": [{"charges": "+1/-1", "above_valence_band_eV": 0.94, "below_conduction_band_eV": 0.47}]}}}, "formation_energy_from_the_elements_in_mid_gap": {"about": "The guest comes from its element at 0 K, and any atom that it replaces returns to its own, so no compound limits their chemical potentials. The Fermi level is in the middle of HSE06's gap, and each method has its own lowest charge there. The elements have r²SCAN's structures and magnetic orders in each method, but for weak moments and moves worth under 0.05 eV, and any change that r²SCAN found in a larger supercell is added in each. Unless it's noted otherwise, the r²SCAN and rev-vdW-DF2 values are VASP's, shifted by our DFT code's difference from it on single points in r²SCAN. The HSE06 value comes from the same code and supercells as its levels, with no dispersion forces. The rev-vdW-DF2 value comes from single points in VASP on r²SCAN's structures and spins, at each charge within 0.5 eV of the lowest in r²SCAN. HSE06's and rev-vdW-DF2's formation energies haven't been checked against measurements.", "r²SCAN+rVV10": {"program": "VASP, shifted towards our DFT code", "charge": 1, "energy_eV": -1.51}, "HSE06": {"program": "our DFT code", "charge": 1, "energy_eV": -1.54, "by_charge_with_fermi_level_at_valence_band_top_eV": {"+1": -2.27, "−1": -0.35}}, "rev-vdW-DF2": {"program": "VASP, shifted towards our DFT code", "charge": 1, "energy_eV": -1.56}, "agreement": {"on_the_sign": "they agree", "spread_eV": 0.05, "spread_as_percent_of_the_mean_size": 3}}, "explaining_quantities": {"about": "These are for the first supercell, and the charges that came out stable, except those whose energy is only an estimate. Each functional relaxes from the last one's structure, and stops once it's predicted to gain under 8 meV more (16 in r²SCAN, after its first step), so distances may be a few hundredths of an Å off its own minimum, or still the last one's. One k-point can split bonds that should be equal, by as much as 6% for a soft centre in a narrow gap, and so a splitting of that size doesn't show a real distortion. A guest's move off its site may be false too. Orbitals are Kohn–Sham ones at the supercell's one k-point, which misses the band edges, and count from that functional's own valence-band top with no correction for the cell's charge, so they aren't transition levels. The nearest atoms needn't all be bonded.", "host_band_edges_on_r²SCAN+rVV10's_structure_with_the_mean_potentials_aligned": {"r²SCAN+rVV10": {"valence_band_top_eV": 0.0, "conduction_band_bottom_eV": 1.1}, "HSE06": {"valence_band_top_eV": -0.16, "conduction_band_bottom_eV": 1.3}}, "host_static_permittivity_in_r²SCAN_principal_values": [17.0, 17.6, 21.9], "r²SCAN+rVV10": {"moments_and_shares": "within VASP's atomic spheres", "nearest_atoms_of_the_replaced_atom_Å": {"Ge": [2.56, 2.57, 2.57]}, "by_charge": {"+1": {"nearest_atoms_Å": {"Ge": [1.85, 2.99], "Se": [3.23]}, "guest_off_its_site_Å": 0.6, "largest_move_of_a_host_atom_Å": 0.76, "the_cell's_moment_μB": 0, "highest_filled_orbital": {"eV": -0.18, "percent_on_the_guest": 0}, "lowest_empty_orbital": {"eV": 1.16, "percent_on_the_guest": 1}}, "-1": {"nearest_atoms_Å": {"Ge": [1.84, 2.75], "S": [2.99]}, "guest_off_its_site_Å": 1.03, "largest_move_of_a_host_atom_Å": 0.87, "the_cell's_moment_μB": 0, "highest_filled_orbital": {"eV": 0.3, "percent_on_the_guest": 1}, "lowest_empty_orbital": {"eV": 1.29, "percent_on_the_guest": 1}}}}, "HSE06": {"moments_and_shares": "Hirshfeld's and Voronoi's, in our DFT code", "nearest_atoms_of_the_replaced_atom_Å": {"Ge": [2.56, 2.56, 2.57]}, "by_charge": {"+1": {"nearest_atoms_Å": {"Ge": [1.83, 3.03], "Se": [3.21]}, "guest_off_its_site_Å": 0.62, "largest_move_of_a_host_atom_Å": 0.76, "the_cell's_moment_μB": 0, "highest_filled_orbital": {"eV": -0.17, "percent_on_the_guest": 0}, "lowest_empty_orbital": {"eV": 1.54, "percent_on_the_guest": 2}}, "-1": {"nearest_atoms_Å": {"Ge": [1.82, 2.75], "S": [2.99]}, "guest_off_its_site_Å": 1.04, "largest_move_of_a_host_atom_Å": 0.89, "the_cell's_moment_μB": 0, "highest_filled_orbital": {"eV": 0.35, "percent_on_the_guest": 1}, "lowest_empty_orbital": {"eV": 1.67, "percent_on_the_guest": 1}}}}, "DD-RSH-CAM": {"moments_and_shares": "Hirshfeld's and Voronoi's, in our DFT code", "nearest_atoms_of_the_replaced_atom_Å": {"Ge": [2.56, 2.57, 2.58]}, "by_charge": {"+1": {"nearest_atoms_Å": {"Ge": [1.81, 3.03], "Se": [3.2]}, "guest_off_its_site_Å": 0.64, "largest_move_of_a_host_atom_Å": 0.75, "the_cell's_moment_μB": 0, "highest_filled_orbital": {"eV": -0.16, "percent_on_the_guest": 0}, "lowest_empty_orbital": {"eV": 1.5, "percent_on_the_guest": 2}}, "-1": {"nearest_atoms_Å": {"Ge": [1.8, 2.74], "S": [2.98]}, "guest_off_its_site_Å": 1.04, "largest_move_of_a_host_atom_Å": 0.88, "the_cell's_moment_μB": 0, "highest_filled_orbital": {"eV": 0.34, "percent_on_the_guest": 1}, "lowest_empty_orbital": {"eV": 1.62, "percent_on_the_guest": 1}}}}}, "structure": {"host": {"relaxed_in": "r²SCAN+rVV10", "relaxed_by": "our DFT code", "cell": {"a": 5.879, "b": 5.879, "c": 11.485, "alpha": 101.76, "beta": 102.22, "gamma": 100.71}, "sites": [["Ge", "2i", 0.1277, 0.246, 0.1248], ["Ge", "2i", 0.2418, 0.616, 0.6208], ["Ge", "2i", 0.2437, 0.8702, 0.3798], ["Ge", "2i", 0.3627, 0.2547, 0.8678], ["Se", "2i", 0.2075, 0.697, 0.1512], ["Se", "2i", 0.2975, 0.8064, 0.8498], ["Se", "2i", 0.3033, 0.2989, 0.3545], ["S", "2i", 0.1889, 0.2112, 0.6502]], "starting_structure": "an ordered model of a disordered alloy, made by putting other elements into a structure from the Materials Project or the Crystallography Open Database and relaxing it with the learned potential PET-OMat"}, "defect_in_r²SCAN+rVV10": {"supercell_vectors_Å": [[-11.759, 0.017, -0.021], [3.539, -2.952, -10.849], [-3.71, -11.548, 0.007]], "the_16_nearest_atoms_from_the_guest_by_charge_Å": {"+1": [["Ge", 1.8, 0.31, 0.26], ["Ge", -0.44, -2.95, 0.21], ["Se", 2.3, -0.09, -2.26], ["S", 1.78, 2.8, -0.09], ["Se", 0.56, 1.43, 3.12], ["Ge", -1.28, 0.48, -3.26], ["Ge", -1.66, 3.12, 0.23], ["Ge", -1.94, 0.99, 2.83], ["Se", 0.0, -2.85, -2.28], ["Ge", 1.58, -1.78, 2.83], ["Se", -1.14, 2.81, -2.28], ["S", -1.86, -1.42, 3.14], ["Ge", -3.95, 0.43, 0.27], ["Se", -3.51, -0.12, -2.24], ["S", -2.81, -3.09, -0.09], ["S", 2.99, -2.95, -0.09]], "-1": [["Ge", 0.42, -1.79, 0.12], ["Ge", 2.34, 1.27, -0.67], ["S", -1.89, -2.27, -0.43], ["Ge", -2.76, 1.19, -0.1], ["S", -0.85, -0.6, 2.83], ["Ge", 0.56, 1.23, -2.8], ["Ge", -0.9, 1.8, 2.42], ["Se", -2.04, 0.73, -2.49], ["Se", 1.11, -2.01, -2.47], ["Ge", 2.67, -0.97, 2.37], ["Se", 1.63, 2.21, 2.64], ["Ge", -2.13, -1.77, -2.8], ["Ge", -0.43, 3.92, -0.33], ["Ge", -3.22, -0.99, 2.45], ["S", -2.84, 3.6, -0.52], ["Se", 0.04, 3.71, -2.81]]}}}, "notes": {"on all the methods": ["Charges from +1 to −1 were calculated, in a supercell of 64 atoms whose images lie 11.8 Å apart. There, at one mean-value k-point, away from Γ, VASP relaxed 83 defect structures with PBEsol, and then, with r²SCAN+rVV10, the best at each charge that the defect held. A relaxation stops, often at its first step in the second functional, once it is predicted to gain under 4 meV more in the first or 8 meV in the second (16 after its first step), and that gain is counted. One that runs out of steps may have up to 50 meV left. The size correction (after Kumagai and Oba) uses a static permittivity of 17 to 22 by axis. Of the structures in PBEsol, 36 began from random distortions on the reported site, at charges of +1, 0 and −1, and 23 of these came to no usable end. Where PBEsol left other forms near the best there, the lowest few were relaxed in r²SCAN+rVV10 too. Last, four in PBEsol began from the best structure of a nearby charge. That stage, with its finds carried to nearby charges, lowered the first supercell's own state by 0.07 eV at +1. Each of three sites of Se had its own search through the charges. The numbers here are for the site Se3, on which the defect costs least in r²SCAN+rVV10, to within 0.05 eV, at a charge of −1.", "At a charge of −1 the extra electrons spread widely from each of the search's usual starting structures that settled in PBEsol, whose conduction band lies too low. So four distorted starting structures were relaxed again at a k-point where that band lies 0.48 eV higher. The lowest structure that kept those electrons localised was relaxed in r²SCAN+rVV10 at the usual k-point, and kept them there too.", "The levels on the other sites are only for information, and are from r²SCAN+rVV10's energies in the first supercell, counted from HSE06's valence-band top. On Se2 it costs 0.02 eV more in mid-gap, and has (+1/0) at 1.05 eV; (0/−1) at 1.16 eV. On Se1 it costs 0.08 eV more in mid-gap, and has (+1/0) at 1.08 eV; (0/−1) at 1.13 eV.", "Only the nearest neighbours are listed, so longer bonds may be left out.", "An element's sites are numbered in the order in which the structure lists them.", "Every value leaves out spin–orbit coupling, which in r²SCAN+rVV10 hardly changes the host's gap.", "The host was relaxed with its symmetry kept. On a coarser k-mesh that both codes took, VASP's gap with the supercell's PAW files differs from our DFT code's in HSE06 by −0.006 eV (−0.4%), and in DD-RSH-CAM by +0.026 eV (+1.8%).", "DD-RSH-CAM's share of exact exchange comes from the electronic permittivity in r²SCAN, and wasn't made self-consistent. Fitted to the screening in the random-phase approximation on r²SCAN's bands, its inverse range is 1.24 Å⁻¹.", "The search can still miss a lower structure. In 91 settled defects of a random sample, twelve further random starting structures at each charge that they held lowered the least energy at some Fermi level by over 0.1 eV in 11, in r²SCAN's first supercell. The median of those falls was 0.4 eV (17% of the gap), and the largest 1.9 eV. Counting unstable charges too, 27 of 424 states fell by over 0.1 eV. This record's values include no such further random structures.", "At a charge of +1, the stage with random starts replaced the search's earlier state, for a gain of under 0.5 eV. That earlier state didn't go on to any larger supercell or hybrid, where it could be the lower. ", "To scale any error here, 0.1 eV is 6.9% of this crystal's gap in HSE06. The tests and other runs of ours that the methods' notes cite mostly used earlier builds of the programs."], "on r²SCAN+rVV10": ["Aligned by the mean electrostatic potential, HSE06's valence-band top lies 0.16 eV below r²SCAN+rVV10's, and its conduction-band bottom 0.19 eV above r²SCAN+rVV10's, whose gap is 1.10 eV with the supercell's settings. Unless it is said below, a deep level stays put while those edges move, so its depth changes by that edge's shift.", "With r²SCAN+rVV10, VASP also relaxed the states that are stable or nearly so in a larger supercell, of 144 atoms whose images lie 15.6 Å apart, and corrected them likewise. That changed their energies by +0.05 eV at +1, −0.03 eV at 0 and −0.03 eV at −1. In that cell they and the perfect crystal were last relaxed with four k-points in place of one, which by itself changed their energies by up to 0.05 eV. The results include those changes, while the structures and the relaxation that follows a capture are the first cell's. Any other charge takes the change of the nearest one that was repeated. Counting from the valence-band top, the first cell alone gave (+1/−1) at 0.88 eV.", "The level (+1/−1) takes more than one electron at once (negative U), and there the charge 0 lies 0.17 eV higher.", "At a charge of +1, it has 1 Ge at 1.85 Å, where Se had 3 Ge at 2.56 Å (of which 2 Ge are now 2.99 to 3.53 Å away), and lies 0.6 Å off the site, and one Ge atom has moved 0.8 Å away from the defect's site. At a charge of −1, it has 2 Ge at 1.84 to 2.75 Å, where Se had 3 Ge at 2.56 Å (of which 1 Ge is now 3.11 Å away), and lies 1.0 Å off the site, and one Ge atom has moved 0.9 Å towards the defect's site.", "These energies put the crystal 31 meV per atom above its competing phases of other formulas, so it is taken as level with them, which narrows the chemical potentials' range or fixes them.", "At a charge of 0 the defect can capture an electron from the conduction-band bottom, which frees 0.79 eV. The atoms then move, by 3.5 amu^½ Å in mass-weighted distance, and give 0.21 eV to phonons, so the emission peaks at 0.57 eV. Of that relaxation, 0.06 eV is the correction for the cell's size, mostly for the ions' polarisation beyond it. The motion and its forces are only those within the cell. By the forces that set off that motion, the phonons' mean energy is 22 meV, and so the Huang–Rhys factor is 9.8. That makes the band 0.16 eV wide at half its height in the cold, and 0.25 eV at 300 K. The two states' parabolas cross 0.39 eV up, which is the classical barrier to capture without light. Any error in HSE06's gap passes into these energies. This capture is at the level (0/−1), 0.67 eV above the valence-band top and 0.79 eV below the conduction-band bottom. That isn't among the levels above, since the state at a charge of 0 misses being stable by 0.17 eV where it comes nearest. In that state, with one unpaired electron and 62% of the atoms' spin on two Ge, it has 2 Ge at 1.86 to 2.74 Å, where Se had 3 Ge at 2.56 Å (of which 1 Ge is now 2.93 Å away), and lies 0.9 Å off the site, and one Ge atom has moved 0.8 Å towards the defect's site. Stiff modes rule the phonons' mean energy, so the Huang–Rhys factor is a lower bound. In our tests of an earlier version of this method in GaN, emission peaks were 0.15 to 0.9 eV too low, or 4 to 26% of its gap.", "F₂ is taken as no richer than at 1000 K and 1 bar, and all else is at 0 K.", "The chemical potentials rest on energies at 0 K in r²SCAN+rVV10, by our DFT code, of the elements, the host and any competing phases, each relaxed within its symmetry and searched for lower magnetic states in small cells. Those phases were picked from lists of known and predicted crystals by earlier calculations and learned potentials' estimates, so one may have been missed. Unmeasured cells that seem to be only the host with a little of the guest weren't counted."], "on HSE06": ["Our DFT code then relaxed the perfect cell and three of the defect's structures in HSE06, on the same lattice but without dispersion forces. The perfect cell's atoms moved by up to 0.02 Å, which gained 0.02 eV, and the defect's structures were given the same moves beforehand. The valence-band top and the gap of 1.47 eV are HSE06's by our DFT code for the crystal's own cell, whose atoms were relaxed likewise, but on a k-mesh and with its symmetry kept. That widened the gap by 0.01 eV.", "At each structure's end our DFT code searched for a lower electronic state, with the net spin free. The atoms were held in that search, so it can miss a state that is lower only once they have moved. For the states that count it found none more than 0.03 eV lower.", "With r²SCAN+rVV10, VASP also relaxed the states that are stable or nearly so in a larger supercell, of 144 atoms whose images lie 15.6 Å apart, and corrected them likewise. That changed their energies by +0.05 eV at +1, −0.03 eV at 0 and −0.03 eV at −1. In that cell they and the perfect crystal were last relaxed with four k-points in place of one, which by itself changed their energies by up to 0.05 eV. HSE06 wasn't run in that cell, and its energies at those charges are given the same changes. Any other charge takes the change of the nearest one that was repeated.", "As the Fermi level rises through the gap, the defect's charge goes from +1 to −1. (+1/−1) lies 0.96 eV above the valence-band top and 0.50 eV below the conduction-band bottom. It takes more than one electron at once (negative U), and there the charge 0 lies 0.24 eV higher.", "Counting from the valence-band top, the study from r²SCAN+rVV10's energies, in HSE06's gap of 1.46 eV on r²SCAN's structure, has (+1/−1) at 0.84 eV.", "At a charge of +1, it has 1 Ge at 1.83 Å, where Se had 3 Ge at 2.56 Å (of which 2 Ge are now 3.03 to 3.50 Å away), and lies 0.6 Å off the site, and one Ge atom has moved 0.8 Å away from the defect's site. At a charge of −1, it has 2 Ge at 1.82 to 2.75 Å, where Se had 3 Ge at 2.56 Å (of which 1 Ge is now 3.11 Å away), and lies 1.0 Å off the site, and one Ge atom has moved 0.9 Å towards the defect's site.", "The defect's own relaxation in HSE06 gained 0.02 eV at +1, 0.02 eV at 0 and 0.02 eV at −1.", "The following capture's numbers are only for information, and aren't settled, since one of its two states isn't counted as stable. At a charge of 0 the defect can capture an electron from the conduction-band bottom, which frees 0.74 eV. The atoms then move, by 3.4 amu^½ Å in mass-weighted distance, and give 0.23 eV to phonons, so the emission peaks at 0.51 eV. Of that relaxation, 0.06 eV is the correction for the cell's size, mostly for the ions' polarisation beyond it. The motion and its forces are only those within the cell. By the forces that set off that motion, the phonons' mean energy is 22 meV, and so the Huang–Rhys factor is 10. That makes the band 0.17 eV wide at half its height in the cold, and 0.26 eV at 300 K. The two states' parabolas cross 0.28 eV up, which is the classical barrier to capture without light. Any error in HSE06's gap passes into these energies. This capture is at the level (0/−1), 0.72 eV above the valence-band top and 0.74 eV below the conduction-band bottom. That isn't among the levels above, since the state at a charge of 0 misses being stable by 0.24 eV where it comes nearest. In that state, with one unpaired electron and 62% of the atoms' spin on two Ge, it has 1 Ge at 1.84 Å, where Se had 3 Ge at 2.56 Å (of which 2 Ge are now 2.79 to 2.92 Å away), and lies 0.9 Å off the site, and one Ge atom has moved 0.8 Å towards the defect's site."], "on DD-RSH-CAM": ["Our DFT code then relaxed the perfect cell and three of the defect's structures in DD-RSH-CAM, on the same lattice but without dispersion forces. The perfect cell's atoms moved by up to 0.02 Å, which gained 0.01 eV, and the defect's structures were given the same moves beforehand. The valence-band top and the gap of 1.41 eV are DD-RSH-CAM's by our DFT code for the crystal's own cell, whose atoms were relaxed likewise, but on a k-mesh and with its symmetry kept. That hardly changed the gap. DD-RSH-CAM's share of exact exchange falls from 100% at short range to 8% at long range, which is the inverse of the crystal's electronic permittivity, and is half way between at 0.4 Å.", "At each structure's end our DFT code searched for a lower electronic state, with the net spin free. The atoms were held in that search, so it can miss a state that is lower only once they have moved. For the states that count it found none more than 0.03 eV lower.", "With r²SCAN+rVV10, VASP also relaxed the states that are stable or nearly so in a larger supercell, of 144 atoms whose images lie 15.6 Å apart, and corrected them likewise. That changed their energies by +0.05 eV at +1, −0.03 eV at 0 and −0.03 eV at −1. In that cell they and the perfect crystal were last relaxed with four k-points in place of one, which by itself changed their energies by up to 0.05 eV. DD-RSH-CAM wasn't run in that cell, and its energies at those charges are given the same changes. Any other charge takes the change of the nearest one that was repeated.", "As the Fermi level rises through the gap, the defect's charge goes from +1 to −1. (+1/−1) lies 0.94 eV above the valence-band top and 0.47 eV below the conduction-band bottom. It takes more than one electron at once (negative U), and there the charge 0 lies 0.25 eV higher.", "Counting from the valence-band top, the study from r²SCAN+rVV10's energies, in HSE06's gap of 1.5 eV, has (+1/−1) at 0.84 eV. That puts (+1/−1) 0.62 eV below HSE06's conduction-band bottom.", "At a charge of +1, it has 1 Ge at 1.81 Å, where Se had 3 Ge at 2.56 Å (of which 2 Ge are now 3.03 to 3.53 Å away), and lies 0.6 Å off the site, and one Ge atom has moved 0.8 Å away from the defect's site. At a charge of −1, it has 2 Ge at 1.80 to 2.74 Å, where Se had 3 Ge at 2.56 Å (of which 1 Ge is now 3.11 Å away), and lies 1.0 Å off the site, and one Ge atom has moved 0.9 Å towards the defect's site.", "The defect's own relaxation in DD-RSH-CAM gained 0.05 eV at +1, 0.05 eV at 0 and 0.04 eV at −1.", "The following capture's numbers are only for information, and aren't settled, since one of its two states isn't counted as stable. At a charge of 0 the defect can capture an electron from the conduction-band bottom, which frees 0.72 eV. The atoms then move, by 3.3 amu^½ Å in mass-weighted distance, and give 0.21 eV to phonons, so the emission peaks at 0.51 eV. Of that relaxation, 0.05 eV is the correction for the cell's size, mostly for the ions' polarisation beyond it. The motion and its forces are only those within the cell. By the forces that set off that motion, the phonons' mean energy is 25 meV, and so the Huang–Rhys factor is 8.4. That makes the band 0.17 eV wide at half its height in the cold, and 0.26 eV at 300 K. The two states' parabolas cross 0.31 eV up, which is the classical barrier to capture without light. Any error in DD-RSH-CAM's gap passes into these energies. This capture is at the level (0/−1), 0.69 eV above the valence-band top and 0.72 eV below the conduction-band bottom. That isn't among the levels above, since the state at a charge of 0 misses being stable by 0.25 eV where it comes nearest. In that state, with one unpaired electron and 59% of the atoms' spin on two Ge, it has 1 Ge at 1.82 Å, where Se had 3 Ge at 2.56 Å (of which 2 Ge are now 2.78 to 2.93 Å away), and lies 0.9 Å off the site, and one Ge atom has moved 0.8 Å towards the defect's site."]}, "run_times": ["HSE06 single point, with a search for lower states, in our DFT code, 2 runs (64 atoms): 487 to 1,299 s each on 8 vCPUs (Intel Xeon).", "HSE06 relaxation, with a search for lower states, in our DFT code, 4 runs (64 atoms): 857 to 1,811 s each on 8 vCPUs (AMD EPYC, Intel Xeon).", "HSE06 band edges of the host in our DFT code, 2 runs (16 atoms): 54 to 114 s each on 16 vCPUs (AMD EPYC, Intel Xeon).", "HSE06 relaxation of the host's own cell in our DFT code (16 atoms): 236 s on 8 vCPUs (Intel Xeon).", "DD-RSH-CAM single point, with a search for lower states, in our DFT code, 2 runs (64 atoms): 408 to 1,185 s each on 8 vCPUs (Intel Xeon).", "DD-RSH-CAM relaxation, with a search for lower states, in our DFT code, 4 runs (64 atoms): 1,203 to 4,782 s each on 8 vCPUs (AMD EPYC, Intel Xeon).", "DD-RSH-CAM band edges of the host in our DFT code, 2 runs (16 atoms): 130 to 144 s each on 16 vCPUs (Intel Xeon).", "DD-RSH-CAM relaxation of the host's own cell in our DFT code (16 atoms): 495 s on 8 vCPUs (Intel Xeon).", "HSE06 single point of a reference in our DFT code, 2 runs (2 to 3 atoms): 5 to 26 s each on 8 vCPUs (AMD EPYC).", "r²SCAN+rVV10 single point, with a search for lower states, in our DFT code, 3 runs (64 atoms): 127 to 166 s each on 8 vCPUs (Intel Xeon).", "r²SCAN+rVV10 single point of a reference in our DFT code, 2 runs (2 to 3 atoms): 4 to 11 s each on 8 vCPUs (AMD EPYC, Intel Xeon)."]}